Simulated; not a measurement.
{"series": "interstitial O in a stack of amorphous Al₂O₃ on amorphous SiO₂, by its depth at interface 2, amorphous Al₂O₃ over amorphous SiO₂", "what_changes": "its depth, and with it the local bonds and strain, and the potential of any built-in field, which in a glass is an accident of this small cell", "about": "These values are gathered from the members' own records, and the series may have further members that aren't given here. A pair of members is compared in the methods that have both. The methods disagree on it if two put it in opposite orders, each by more than any stated margin, and it's otherwise too close to tell if one is within that margin. Signs are counted likewise. A percentage is null where the mean size is within the margin. Agreement between methods doesn't show that they're right.", "quantities": [{"quantity": "the formation energy of charge 0, in eV, with atoms exchanged with their elements"}, {"quantity": "the level +1/0, in eV over the valence edge of amorphous Al₂O₃", "methods_and_checks": ["Plane-wave PAW DFT, with waves that fade out about a cutoff of 510 eV and end at 561, the one k-point (¼, ¼, ¼) and 0.01 eV of Gaussian smearing. The meta-GGA r²SCAN and the screened hybrid HSE06 each relaxed all the atoms, at a fixed lattice. Each cell is a periodic stack of 200 to 350 atoms or so, and a charge's images are corrected for in a model of layered dielectrics. Each charge has the lowest form that a search found near that site with the charge kept at the defect. Where a level lies outside the stack's gap, one of its charges is only metastable, and may lie several eV over a form that gives its carrier to the bands. A layer's band edges are calculated apart, in the same functional on a k-mesh, and lined up by the potential at its inner atoms. They are the bulk material's, and lack a thin layer's confinement, though a monolayer's are those of the lone sheet. A crystal's have r²SCAN's shift from spin–orbit coupling, which nothing else has, and a glass's lie in the tails of its bands. Against 10 measured levels of dangling bonds at Si and SiC under SiO₂, HSE06 was 0.58 eV off on average (28% of the gap). That failed our check, as it did no better between like cases than predicting no change. On Si its +1/0 levels were on average 0.31 eV too low (28%), and its 0/−1 levels 0.13 eV too high (12%). On SiC those of a C adatom over a second-layer C, which may not be the measured centre, were 2.01 eV too high (62%). Against 46 measured levels of main-group defects in bulk crystals, placed in the middle of such stacks' channels, HSE06 gave a value for 43, and was 0.13 eV off on average (7% of the gap). That missed our marks, but beat predicting no change between like cases. Against 24 measured levels of transition metals placed likewise, HSE06 was 0.18 eV off on average (13% of the gap). That passed our check. Against 9 measured levels in insulators, which are less surely assigned, HSE06 gave a value for 7, and was 0.54 eV off on average (8% of the insulator's calculated gap), mostly too low. That missed our marks, but beat predicting no change between like cases. Against 36 measured valence offsets at insulators, HSE06 was 0.73 eV off on average (36% of their size), mostly too low. That missed our marks, but beat predicting no change between like cases. HSE06's isotropic hyperfine couplings were a median of 22% from 9 measured ones. That missed our marks, but beat predicting no change between like cases."], "members": [{"member": "in charge +1, 5.2 Å into the amorphous SiO₂ from interface 2, amorphous Al₂O₃ over amorphous SiO₂; in charge 0, 5.2 Å into the amorphous SiO₂ from interface 2, amorphous Al₂O₃ over amorphous SiO₂ (started beside O174)", "note": "In charge +1 the atoms ended in different forms in HSE06 and r²SCAN, so part of their difference is one of structure. In HSE06's charge +1 and 0 the added atom has pushed one of the stack's own over 2 Å away. The place given is the added atom's, and the trap may lie several Å from it. A cell of twice the area moves HSE06's energy of charge +1 by -0.33 eV, 0 by -0.28 eV and −2 by +0.16 eV, so the values aren't converged to better than that.", "HSE06": 0.37, "HISS": 0.87, "TASK": -0.42}, {"member": "in charge +1, 1.5 Å into the amorphous SiO₂ from interface 2, amorphous Al₂O₃ over amorphous SiO₂; in charge 0, 0.7 Å into the amorphous SiO₂ from interface 2, amorphous Al₂O₃ over amorphous SiO₂ (started beside O101)", "note": "In HSE06's charge −1 and −2 the added atom has displaced one of the stack's own, which leaves O190 as the interstitial. In HSE06's charge +1 the added atom has pushed one of the stack's own over 2 Å away. The place given is the added atom's, and the trap may lie several Å from it.", "HSE06": 0.3, "HISS": 0.98, "TASK": -1.31, "r²SCAN": -0.66}, {"member": "in charge +1, 0.1 Å into the amorphous Al₂O₃ from interface 2, amorphous Al₂O₃ over amorphous SiO₂; in charge 0, 0.1 Å into the amorphous SiO₂ from interface 2, amorphous Al₂O₃ over amorphous SiO₂ (started beside O227)", "note": "In charge +1 the atoms ended in different forms in HSE06 and r²SCAN, so part of their difference is one of structure. In HSE06's charge +1 the atoms that have moved or rebonded reach nearly or right across the cell, so that form may need its own periodic images. ", "HSE06": 1.48, "HISS": 2.03, "TASK": 0.85}, {"member": "in charge +1, 0.2 Å into the amorphous SiO₂ from interface 2, amorphous Al₂O₃ over amorphous SiO₂; in charge 0, 0.5 Å into the amorphous Al₂O₃ from interface 2, amorphous Al₂O₃ over amorphous SiO₂ (started beside O74)", "note": "In HSE06's charge −1 and −2 the added atom has displaced one of the stack's own, which leaves O190 as the interstitial. A cell of twice the area moves HSE06's energy of charge +1 by +0.30 eV, so the values aren't converged to better than that.", "r²SCAN": 0.17}, {"member": "in charge +1, 1.0 Å into the amorphous Al₂O₃ from interface 2, amorphous Al₂O₃ over amorphous SiO₂; in charge 0, 0.9 Å into the amorphous Al₂O₃ from interface 2, amorphous Al₂O₃ over amorphous SiO₂ (started beside O234)", "note": "In HSE06 these two charges are never the lowest together. In HSE06's charge +2 two separate pairs of anions have bonded to each other (O72–O172 and O227–O234). A neutral interstitial makes one such peroxide, and the second takes the two holes. A level that makes it may be the stack's own, and the search reaches it beside only some defects. In HSE06's charge +2, +1, 0, −1 and −2 the added atom has displaced one of the stack's own, which leaves O234 as the interstitial. In a cell of twice the area, charge +1 relaxed to other bonds, which is part of its change there. In a cell of twice the area, charge −1 didn't stay at the defect or gave no result, so it may be bound only by the small cell. In HSE06 the far atoms' potential fits the model of charge +2 poorly, so its correction is less sure.", "HSE06": 0.22, "HISS": 0.66, "TASK": -0.65}, {"member": "in charge +1, 2.3 Å into the amorphous Al₂O₃ from interface 2, amorphous Al₂O₃ over amorphous SiO₂; in charge 0, 3.7 Å into the amorphous Al₂O₃ from interface 2, amorphous Al₂O₃ over amorphous SiO₂ (started beside O204)", "note": "In HSE06's charge +1 and 0 the added atom has displaced one of the stack's own, which leaves O84 or O123 as the interstitial. In HSE06's charge −1 and −2 the added atom has pushed one of the stack's own over 2 Å away. The place given is the added atom's, and the trap may lie several Å from it.", "HSE06": 0.59, "HISS": 1.1, "r²SCAN": -0.16}, {"member": "in charge +1, 5.7 Å into the amorphous Al₂O₃ from interface 2, amorphous Al₂O₃ over amorphous SiO₂; in charge 0, 5.5 Å into the amorphous Al₂O₃ from interface 2, amorphous Al₂O₃ over amorphous SiO₂ (started beside O92)", "note": "In HSE06's charge +1 and 0 the stack has rebonded well beyond the defect, and an atom over 5 Å away has moved by over 1 Å. Its energy and levels include that rearrangement. In HSE06's charge −1 and −2 the added atom has displaced one of the stack's own, which leaves O223 as the interstitial. A cell of twice the area moves HSE06's energy of charge −2 by +0.21 eV, so the values aren't converged to better than that. In HSE06's charge +2, +1 and 0 the atoms that have moved or rebonded reach nearly or right across the cell, so that form may need its own periodic images. In HSE06 the far atoms' potential fits the model of charge +2 poorly, so its correction is less sure.", "HSE06": 1.61, "HISS": 2.23, "TASK": 0.65, "r²SCAN": 0.74}]}, {"quantity": "the formation energy of charge +1, in eV, with atoms exchanged with their elements and the Fermi level at the valence edge of amorphous Al₂O₃"}, {"quantity": "the level 0/−1, in eV over the valence edge of amorphous Al₂O₃", "methods_and_checks": ["Plane-wave PAW DFT, with waves that fade out about a cutoff of 510 eV and end at 561, the one k-point (¼, ¼, ¼) and 0.01 eV of Gaussian smearing. The meta-GGA r²SCAN and the screened hybrid HSE06 each relaxed all the atoms, at a fixed lattice. Each cell is a periodic stack of 200 to 350 atoms or so, and a charge's images are corrected for in a model of layered dielectrics. Each charge has the lowest form that a search found near that site with the charge kept at the defect. Where a level lies outside the stack's gap, one of its charges is only metastable, and may lie several eV over a form that gives its carrier to the bands. A layer's band edges are calculated apart, in the same functional on a k-mesh, and lined up by the potential at its inner atoms. They are the bulk material's, and lack a thin layer's confinement, though a monolayer's are those of the lone sheet. A crystal's have r²SCAN's shift from spin–orbit coupling, which nothing else has, and a glass's lie in the tails of its bands. Against 10 measured levels of dangling bonds at Si and SiC under SiO₂, HSE06 was 0.58 eV off on average (28% of the gap). That failed our check, as it did no better between like cases than predicting no change. On Si its +1/0 levels were on average 0.31 eV too low (28%), and its 0/−1 levels 0.13 eV too high (12%). On SiC those of a C adatom over a second-layer C, which may not be the measured centre, were 2.01 eV too high (62%). Against 46 measured levels of main-group defects in bulk crystals, placed in the middle of such stacks' channels, HSE06 gave a value for 43, and was 0.13 eV off on average (7% of the gap). That missed our marks, but beat predicting no change between like cases. Against 24 measured levels of transition metals placed likewise, HSE06 was 0.18 eV off on average (13% of the gap). That passed our check. Against 9 measured levels in insulators, which are less surely assigned, HSE06 gave a value for 7, and was 0.54 eV off on average (8% of the insulator's calculated gap), mostly too low. That missed our marks, but beat predicting no change between like cases. Against 36 measured valence offsets at insulators, HSE06 was 0.73 eV off on average (36% of their size), mostly too low. That missed our marks, but beat predicting no change between like cases. HSE06's isotropic hyperfine couplings were a median of 22% from 9 measured ones. That missed our marks, but beat predicting no change between like cases."], "members": [{"member": "in charge 0, 5.2 Å into the amorphous SiO₂ from interface 2, amorphous Al₂O₃ over amorphous SiO₂; in charge −1, 4.6 Å into the amorphous SiO₂ from interface 2, amorphous Al₂O₃ over amorphous SiO₂ (started beside O174)", "note": "In charge +1 the atoms ended in different forms in HSE06 and r²SCAN, so part of their difference is one of structure. In HSE06's charge +1 and 0 the added atom has pushed one of the stack's own over 2 Å away. The place given is the added atom's, and the trap may lie several Å from it. A cell of twice the area moves HSE06's energy of charge +1 by -0.33 eV, 0 by -0.28 eV and −2 by +0.16 eV, so the values aren't converged to better than that.", "HSE06": 3.75, "HISS": 4.4, "TASK": 2.45, "r²SCAN": 2.67}, {"member": "in charge 0, 0.7 Å into the amorphous SiO₂ from interface 2, amorphous Al₂O₃ over amorphous SiO₂; in charge −1, 0.5 Å into the amorphous Al₂O₃ from interface 2, amorphous Al₂O₃ over amorphous SiO₂ (started beside O101)", "note": "In HSE06's charge −1 and −2 the added atom has displaced one of the stack's own, which leaves O190 as the interstitial. In HSE06's charge +1 the added atom has pushed one of the stack's own over 2 Å away. The place given is the added atom's, and the trap may lie several Å from it.", "HSE06": 1.86, "HISS": 2.57, "TASK": 0.92, "r²SCAN": 0.78}, {"member": "in charge 0, 0.1 Å into the amorphous SiO₂ from interface 2, amorphous Al₂O₃ over amorphous SiO₂; in charge −1, 0.1 Å into the amorphous Al₂O₃ from interface 2, amorphous Al₂O₃ over amorphous SiO₂ (started beside O227)", "note": "In HSE06 these two charges are never the lowest together. In charge +1 the atoms ended in different forms in HSE06 and r²SCAN, so part of their difference is one of structure. In HSE06's charge +1 the atoms that have moved or rebonded reach nearly or right across the cell, so that form may need its own periodic images. ", "HSE06": 1.93, "HISS": 2.76, "TASK": 0.61, "r²SCAN": 0.75}, {"member": "in charge 0, 0.5 Å into the amorphous Al₂O₃ from interface 2, amorphous Al₂O₃ over amorphous SiO₂; in charge −1, 0.5 Å into the amorphous Al₂O₃ from interface 2, amorphous Al₂O₃ over amorphous SiO₂ (started beside O74)", "note": "In HSE06's charge −1 and −2 the added atom has displaced one of the stack's own, which leaves O190 as the interstitial. A cell of twice the area moves HSE06's energy of charge +1 by +0.30 eV, so the values aren't converged to better than that.", "HSE06": 1.86, "HISS": 2.57, "TASK": 0.91, "r²SCAN": 0.78}, {"member": "in charge 0, 0.9 Å into the amorphous Al₂O₃ from interface 2, amorphous Al₂O₃ over amorphous SiO₂; in charge −1, 0.8 Å into the amorphous Al₂O₃ from interface 2, amorphous Al₂O₃ over amorphous SiO₂ (started beside O234)", "note": "In HSE06 these two charges are never the lowest together. In HSE06's charge +2 two separate pairs of anions have bonded to each other (O72–O172 and O227–O234). A neutral interstitial makes one such peroxide, and the second takes the two holes. A level that makes it may be the stack's own, and the search reaches it beside only some defects. In HSE06's charge +2, +1, 0, −1 and −2 the added atom has displaced one of the stack's own, which leaves O234 as the interstitial. In a cell of twice the area, charge +1 relaxed to other bonds, which is part of its change there. In a cell of twice the area, charge −1 didn't stay at the defect or gave no result, so it may be bound only by the small cell. In HSE06 the far atoms' potential fits the model of charge +2 poorly, so its correction is less sure.", "HSE06": 1.7, "HISS": 2.42, "TASK": 0.54, "r²SCAN": 0.54}, {"member": "in charge 0, 0.3 Å into the amorphous SiO₂ from interface 2, amorphous Al₂O₃ over amorphous SiO₂; in charge −1, 2.3 Å into the amorphous Al₂O₃ from interface 2, amorphous Al₂O₃ over amorphous SiO₂ (started beside O114)", "note": "In HSE06 these two charges are never the lowest together. In charge 0 the atoms ended in different forms in HSE06 and r²SCAN, so part of their difference is one of structure.", "HSE06": 2.2, "HISS": 2.92, "TASK": 1.12, "r²SCAN": 1.06}, {"member": "in charge 0, 3.7 Å into the amorphous Al₂O₃ from interface 2, amorphous Al₂O₃ over amorphous SiO₂; in charge −1, 0.4 Å into the amorphous SiO₂ from interface 2, amorphous Al₂O₃ over amorphous SiO₂ (started beside O204)", "note": "In HSE06's charge +1 and 0 the added atom has displaced one of the stack's own, which leaves O84 or O123 as the interstitial. In HSE06's charge −1 and −2 the added atom has pushed one of the stack's own over 2 Å away. The place given is the added atom's, and the trap may lie several Å from it.", "HSE06": 2.1, "HISS": 2.94, "TASK": 0.55, "r²SCAN": 0.93}, {"member": "in charge 0, 5.5 Å into the amorphous Al₂O₃ from interface 2, amorphous Al₂O₃ over amorphous SiO₂; in charge −1, 3.7 Å into the amorphous Al₂O₃ from interface 1, amorphous Al₂O₃ under amorphous SiO₂ (started beside O92)", "note": "In HSE06 these two charges are never the lowest together. In HSE06's charge +1 and 0 the stack has rebonded well beyond the defect, and an atom over 5 Å away has moved by over 1 Å. Its energy and levels include that rearrangement. In HSE06's charge −1 and −2 the added atom has displaced one of the stack's own, which leaves O223 as the interstitial. A cell of twice the area moves HSE06's energy of charge −2 by +0.21 eV, so the values aren't converged to better than that. In HSE06's charge +2, +1 and 0 the atoms that have moved or rebonded reach nearly or right across the cell, so that form may need its own periodic images. In HSE06 the far atoms' potential fits the model of charge +2 poorly, so its correction is less sure.", "HSE06": 2.94, "HISS": 3.46, "TASK": 1.75, "r²SCAN": 1.93}], "agreement": {"margin": 0.05, "HISS against HSE06": {"on_each_member's_sign": {"agree": 8, "disagree": 0}, "on_each_pair's_order": {"agree": 26, "disagree": 0, "too_close_to_tell": 2}, "mean_difference": 0.712, "mean_absolute_difference_as_percent_of_the_mean_size": 31.1, "mean_absolute_difference_in_changes_between_members_as_percent_of_their_mean_size": 15.2}, "TASK against HSE06": {"on_each_member's_sign": {"agree": 8, "disagree": 0}, "on_each_pair's_order": {"agree": 21, "disagree": 5, "too_close_to_tell": 2}, "mean_difference": -1.19, "mean_absolute_difference_as_percent_of_the_mean_size": 51.7, "mean_absolute_difference_in_changes_between_members_as_percent_of_their_mean_size": 32.5}, "r²SCAN against HSE06": {"on_each_member's_sign": {"agree": 8, "disagree": 0}, "on_each_pair's_order": {"agree": 25, "disagree": 0, "too_close_to_tell": 3}, "mean_difference": -1.11, "mean_absolute_difference_as_percent_of_the_mean_size": 48.5, "mean_absolute_difference_in_changes_between_members_as_percent_of_their_mean_size": 9.3}}}, {"quantity": "the formation energy of charge −2, in eV, with atoms exchanged with their elements and the Fermi level at the valence edge of amorphous Al₂O₃"}, {"quantity": "the level −1/−2, in eV over the valence edge of amorphous Al₂O₃", "methods_and_checks": ["Plane-wave PAW DFT, with waves that fade out about a cutoff of 510 eV and end at 561, the one k-point (¼, ¼, ¼) and 0.01 eV of Gaussian smearing. The meta-GGA r²SCAN and the screened hybrid HSE06 each relaxed all the atoms, at a fixed lattice. Each cell is a periodic stack of 200 to 350 atoms or so, and a charge's images are corrected for in a model of layered dielectrics. Each charge has the lowest form that a search found near that site with the charge kept at the defect. Where a level lies outside the stack's gap, one of its charges is only metastable, and may lie several eV over a form that gives its carrier to the bands. A layer's band edges are calculated apart, in the same functional on a k-mesh, and lined up by the potential at its inner atoms. They are the bulk material's, and lack a thin layer's confinement, though a monolayer's are those of the lone sheet. A crystal's have r²SCAN's shift from spin–orbit coupling, which nothing else has, and a glass's lie in the tails of its bands. Against 10 measured levels of dangling bonds at Si and SiC under SiO₂, HSE06 was 0.58 eV off on average (28% of the gap). That failed our check, as it did no better between like cases than predicting no change. On Si its +1/0 levels were on average 0.31 eV too low (28%), and its 0/−1 levels 0.13 eV too high (12%). On SiC those of a C adatom over a second-layer C, which may not be the measured centre, were 2.01 eV too high (62%). Against 46 measured levels of main-group defects in bulk crystals, placed in the middle of such stacks' channels, HSE06 gave a value for 43, and was 0.13 eV off on average (7% of the gap). That missed our marks, but beat predicting no change between like cases. Against 24 measured levels of transition metals placed likewise, HSE06 was 0.18 eV off on average (13% of the gap). That passed our check. Against 9 measured levels in insulators, which are less surely assigned, HSE06 gave a value for 7, and was 0.54 eV off on average (8% of the insulator's calculated gap), mostly too low. That missed our marks, but beat predicting no change between like cases. Against 36 measured valence offsets at insulators, HSE06 was 0.73 eV off on average (36% of their size), mostly too low. That missed our marks, but beat predicting no change between like cases. HSE06's isotropic hyperfine couplings were a median of 22% from 9 measured ones. That missed our marks, but beat predicting no change between like cases."], "members": [{"member": "in charge −1, 4.6 Å into the amorphous SiO₂ from interface 2, amorphous Al₂O₃ over amorphous SiO₂; in charge −2, 4.8 Å into the amorphous SiO₂ from interface 2, amorphous Al₂O₃ over amorphous SiO₂ (started beside O174)", "note": "In charge +1 the atoms ended in different forms in HSE06 and r²SCAN, so part of their difference is one of structure. In HSE06's charge +1 and 0 the added atom has pushed one of the stack's own over 2 Å away. The place given is the added atom's, and the trap may lie several Å from it. A cell of twice the area moves HSE06's energy of charge +1 by -0.33 eV, 0 by -0.28 eV and −2 by +0.16 eV, so the values aren't converged to better than that.", "HSE06": 3.87, "HISS": 4.67, "TASK": 3.1, "r²SCAN": 3.08}, {"member": "in charge −1, 0.4 Å into the amorphous SiO₂ from interface 2, amorphous Al₂O₃ over amorphous SiO₂; in charge −2, 0.4 Å into the amorphous SiO₂ from interface 2, amorphous Al₂O₃ over amorphous SiO₂ (started beside O204)", "note": "In HSE06's charge +1 and 0 the added atom has displaced one of the stack's own, which leaves O84 or O123 as the interstitial. In HSE06's charge −1 and −2 the added atom has pushed one of the stack's own over 2 Å away. The place given is the added atom's, and the trap may lie several Å from it.", "HSE06": 2.17, "HISS": 2.72, "TASK": 1.41, "r²SCAN": 1.47}, {"member": "in charge −1, 0.1 Å into the amorphous Al₂O₃ from interface 2, amorphous Al₂O₃ over amorphous SiO₂; in charge −2, 0.2 Å into the amorphous Al₂O₃ from interface 2, amorphous Al₂O₃ over amorphous SiO₂ (started beside O227)", "note": "In HSE06 these two charges are never the lowest together. In charge +1 the atoms ended in different forms in HSE06 and r²SCAN, so part of their difference is one of structure. In HSE06's charge +1 the atoms that have moved or rebonded reach nearly or right across the cell, so that form may need its own periodic images. ", "HSE06": 1.24, "HISS": 1.67, "r²SCAN": 0.6}, {"member": "in charge −1, 0.5 Å into the amorphous Al₂O₃ from interface 2, amorphous Al₂O₃ over amorphous SiO₂; in charge −2, 0.5 Å into the amorphous Al₂O₃ from interface 2, amorphous Al₂O₃ over amorphous SiO₂ (started beside O101)", "note": "In HSE06's charge −1 and −2 the added atom has displaced one of the stack's own, which leaves O190 as the interstitial. In HSE06's charge +1 the added atom has pushed one of the stack's own over 2 Å away. The place given is the added atom's, and the trap may lie several Å from it.", "HSE06": 2.12, "HISS": 2.67, "TASK": 1.35, "r²SCAN": 1.42}, {"member": "in charge −1, 0.5 Å into the amorphous Al₂O₃ from interface 2, amorphous Al₂O₃ over amorphous SiO₂; in charge −2, 0.5 Å into the amorphous Al₂O₃ from interface 2, amorphous Al₂O₃ over amorphous SiO₂ (started beside O74)", "note": "In HSE06's charge −1 and −2 the added atom has displaced one of the stack's own, which leaves O190 as the interstitial. A cell of twice the area moves HSE06's energy of charge +1 by +0.30 eV, so the values aren't converged to better than that.", "HSE06": 2.12, "HISS": 2.67, "TASK": 1.36, "r²SCAN": 1.41}, {"member": "in charge −1, 0.8 Å into the amorphous Al₂O₃ from interface 2, amorphous Al₂O₃ over amorphous SiO₂; in charge −2, 0.8 Å into the amorphous Al₂O₃ from interface 2, amorphous Al₂O₃ over amorphous SiO₂ (started beside O234)", "note": "In HSE06 these two charges are never the lowest together. In HSE06's charge +2 two separate pairs of anions have bonded to each other (O72–O172 and O227–O234). A neutral interstitial makes one such peroxide, and the second takes the two holes. A level that makes it may be the stack's own, and the search reaches it beside only some defects. In HSE06's charge +2, +1, 0, −1 and −2 the added atom has displaced one of the stack's own, which leaves O234 as the interstitial. In a cell of twice the area, charge +1 relaxed to other bonds, which is part of its change there. In a cell of twice the area, charge −1 didn't stay at the defect or gave no result, so it may be bound only by the small cell. In HSE06 the far atoms' potential fits the model of charge +2 poorly, so its correction is less sure.", "HSE06": 1.15, "HISS": 1.63, "TASK": 0.41, "r²SCAN": 0.52}, {"member": "in charge −1, 2.3 Å into the amorphous Al₂O₃ from interface 2, amorphous Al₂O₃ over amorphous SiO₂; in charge −2, 2.5 Å into the amorphous Al₂O₃ from interface 2, amorphous Al₂O₃ over amorphous SiO₂ (started beside O114)", "note": "In HSE06 these two charges are never the lowest together. In charge 0 the atoms ended in different forms in HSE06 and r²SCAN, so part of their difference is one of structure.", "HSE06": 1.62, "HISS": 2.07, "TASK": 0.84, "r²SCAN": 0.91}, {"member": "in charge −1, 3.7 Å into the amorphous Al₂O₃ from interface 1, amorphous Al₂O₃ under amorphous SiO₂; in charge −2, 3.5 Å into the amorphous Al₂O₃ from interface 1, amorphous Al₂O₃ under amorphous SiO₂ (started beside O92)", "note": "In HSE06 these two charges are never the lowest together. In HSE06's charge +1 and 0 the stack has rebonded well beyond the defect, and an atom over 5 Å away has moved by over 1 Å. Its energy and levels include that rearrangement. In HSE06's charge −1 and −2 the added atom has displaced one of the stack's own, which leaves O223 as the interstitial. A cell of twice the area moves HSE06's energy of charge −2 by +0.21 eV, so the values aren't converged to better than that. In HSE06's charge +2, +1 and 0 the atoms that have moved or rebonded reach nearly or right across the cell, so that form may need its own periodic images. In HSE06 the far atoms' potential fits the model of charge +2 poorly, so its correction is less sure.", "HSE06": 1.86, "HISS": 2.49, "TASK": 1.0, "r²SCAN": 1.1}]}, {"quantity": "the formation energy of charge −1, in eV, with atoms exchanged with their elements and the Fermi level at the valence edge of amorphous Al₂O₃"}, {"quantity": "the level 0/−2, in eV over the valence edge of amorphous Al₂O₃", "methods_and_checks": ["Plane-wave PAW DFT, with waves that fade out about a cutoff of 510 eV and end at 561, the one k-point (¼, ¼, ¼) and 0.01 eV of Gaussian smearing. The meta-GGA r²SCAN and the screened hybrid HSE06 each relaxed all the atoms, at a fixed lattice. Each cell is a periodic stack of 200 to 350 atoms or so, and a charge's images are corrected for in a model of layered dielectrics. Each charge has the lowest form that a search found near that site with the charge kept at the defect. Where a level lies outside the stack's gap, one of its charges is only metastable, and may lie several eV over a form that gives its carrier to the bands. A layer's band edges are calculated apart, in the same functional on a k-mesh, and lined up by the potential at its inner atoms. They are the bulk material's, and lack a thin layer's confinement, though a monolayer's are those of the lone sheet. A crystal's have r²SCAN's shift from spin–orbit coupling, which nothing else has, and a glass's lie in the tails of its bands. Against 10 measured levels of dangling bonds at Si and SiC under SiO₂, HSE06 was 0.58 eV off on average (28% of the gap). That failed our check, as it did no better between like cases than predicting no change. On Si its +1/0 levels were on average 0.31 eV too low (28%), and its 0/−1 levels 0.13 eV too high (12%). On SiC those of a C adatom over a second-layer C, which may not be the measured centre, were 2.01 eV too high (62%). Against 46 measured levels of main-group defects in bulk crystals, placed in the middle of such stacks' channels, HSE06 gave a value for 43, and was 0.13 eV off on average (7% of the gap). That missed our marks, but beat predicting no change between like cases. Against 24 measured levels of transition metals placed likewise, HSE06 was 0.18 eV off on average (13% of the gap). That passed our check. Against 9 measured levels in insulators, which are less surely assigned, HSE06 gave a value for 7, and was 0.54 eV off on average (8% of the insulator's calculated gap), mostly too low. That missed our marks, but beat predicting no change between like cases. Against 36 measured valence offsets at insulators, HSE06 was 0.73 eV off on average (36% of their size), mostly too low. That missed our marks, but beat predicting no change between like cases. HSE06's isotropic hyperfine couplings were a median of 22% from 9 measured ones. That missed our marks, but beat predicting no change between like cases."], "members": [{"member": "in charge 0, 0.1 Å into the amorphous SiO₂ from interface 2, amorphous Al₂O₃ over amorphous SiO₂; in charge −2, 0.2 Å into the amorphous Al₂O₃ from interface 2, amorphous Al₂O₃ over amorphous SiO₂ (started beside O227)", "note": "In charge +1 the atoms ended in different forms in HSE06 and r²SCAN, so part of their difference is one of structure. In HSE06's charge +1 the atoms that have moved or rebonded reach nearly or right across the cell, so that form may need its own periodic images. ", "HSE06": 1.58, "HISS": 2.22, "TASK": 0.52, "r²SCAN": 0.67}, {"member": "in charge 0, 0.9 Å into the amorphous Al₂O₃ from interface 2, amorphous Al₂O₃ over amorphous SiO₂; in charge −2, 0.8 Å into the amorphous Al₂O₃ from interface 2, amorphous Al₂O₃ over amorphous SiO₂ (started beside O234)", "note": "In HSE06's charge +2 two separate pairs of anions have bonded to each other (O72–O172 and O227–O234). A neutral interstitial makes one such peroxide, and the second takes the two holes. A level that makes it may be the stack's own, and the search reaches it beside only some defects. In HSE06's charge +2, +1, 0, −1 and −2 the added atom has displaced one of the stack's own, which leaves O234 as the interstitial. In a cell of twice the area, charge +1 relaxed to other bonds, which is part of its change there. In a cell of twice the area, charge −1 didn't stay at the defect or gave no result, so it may be bound only by the small cell. In HSE06 the far atoms' potential fits the model of charge +2 poorly, so its correction is less sure.", "HSE06": 1.42, "HISS": 2.03, "TASK": 0.47, "r²SCAN": 0.53}, {"member": "in charge 0, 0.3 Å into the amorphous SiO₂ from interface 2, amorphous Al₂O₃ over amorphous SiO₂; in charge −2, 2.5 Å into the amorphous Al₂O₃ from interface 2, amorphous Al₂O₃ over amorphous SiO₂ (started beside O114)", "note": "In charge 0 the atoms ended in different forms in HSE06 and r²SCAN, so part of their difference is one of structure.", "HSE06": 1.91, "HISS": 2.49, "TASK": 0.98, "r²SCAN": 0.98}, {"member": "in charge 0, 5.5 Å into the amorphous Al₂O₃ from interface 2, amorphous Al₂O₃ over amorphous SiO₂; in charge −2, 3.5 Å into the amorphous Al₂O₃ from interface 1, amorphous Al₂O₃ under amorphous SiO₂ (started beside O92)", "note": "In HSE06's charge +1 and 0 the stack has rebonded well beyond the defect, and an atom over 5 Å away has moved by over 1 Å. Its energy and levels include that rearrangement. In HSE06's charge −1 and −2 the added atom has displaced one of the stack's own, which leaves O223 as the interstitial. A cell of twice the area moves HSE06's energy of charge −2 by +0.21 eV, so the values aren't converged to better than that. In HSE06's charge +2, +1 and 0 the atoms that have moved or rebonded reach nearly or right across the cell, so that form may need its own periodic images. In HSE06 the far atoms' potential fits the model of charge +2 poorly, so its correction is less sure.", "HSE06": 2.4, "HISS": 2.97, "TASK": 1.38, "r²SCAN": 1.52}], "agreement": {"margin": 0.05, "HISS against HSE06": {"on_each_member's_sign": {"agree": 4, "disagree": 0}, "on_each_pair's_order": {"agree": 6, "disagree": 0}, "mean_difference": 0.6, "mean_absolute_difference_as_percent_of_the_mean_size": 32.8, "mean_absolute_difference_in_changes_between_members_as_percent_of_their_mean_size": 7.3}, "TASK against HSE06": {"on_each_member's_sign": {"agree": 4, "disagree": 0}, "on_each_pair's_order": {"agree": 5, "disagree": 0, "too_close_to_tell": 1}, "mean_difference": -0.99, "mean_absolute_difference_as_percent_of_the_mean_size": 54.2, "mean_absolute_difference_in_changes_between_members_as_percent_of_their_mean_size": 14.1}, "r²SCAN against HSE06": {"on_each_member's_sign": {"agree": 4, "disagree": 0}, "on_each_pair's_order": {"agree": 6, "disagree": 0}, "mean_difference": -0.902, "mean_absolute_difference_as_percent_of_the_mean_size": 49.4, "mean_absolute_difference_in_changes_between_members_as_percent_of_their_mean_size": 5.2}}}, {"quantity": "the level +2/+1, in eV over the valence edge of amorphous Al₂O₃", "methods_and_checks": ["Plane-wave PAW DFT, with waves that fade out about a cutoff of 510 eV and end at 561, the one k-point (¼, ¼, ¼) and 0.01 eV of Gaussian smearing. The meta-GGA r²SCAN and the screened hybrid HSE06 each relaxed all the atoms, at a fixed lattice. Each cell is a periodic stack of 200 to 350 atoms or so, and a charge's images are corrected for in a model of layered dielectrics. Each charge has the lowest form that a search found near that site with the charge kept at the defect. Where a level lies outside the stack's gap, one of its charges is only metastable, and may lie several eV over a form that gives its carrier to the bands. A layer's band edges are calculated apart, in the same functional on a k-mesh, and lined up by the potential at its inner atoms. They are the bulk material's, and lack a thin layer's confinement, though a monolayer's are those of the lone sheet. A crystal's have r²SCAN's shift from spin–orbit coupling, which nothing else has, and a glass's lie in the tails of its bands. Against 10 measured levels of dangling bonds at Si and SiC under SiO₂, HSE06 was 0.58 eV off on average (28% of the gap). That failed our check, as it did no better between like cases than predicting no change. On Si its +1/0 levels were on average 0.31 eV too low (28%), and its 0/−1 levels 0.13 eV too high (12%). On SiC those of a C adatom over a second-layer C, which may not be the measured centre, were 2.01 eV too high (62%). Against 46 measured levels of main-group defects in bulk crystals, placed in the middle of such stacks' channels, HSE06 gave a value for 43, and was 0.13 eV off on average (7% of the gap). That missed our marks, but beat predicting no change between like cases. Against 24 measured levels of transition metals placed likewise, HSE06 was 0.18 eV off on average (13% of the gap). That passed our check. Against 9 measured levels in insulators, which are less surely assigned, HSE06 gave a value for 7, and was 0.54 eV off on average (8% of the insulator's calculated gap), mostly too low. That missed our marks, but beat predicting no change between like cases. Against 36 measured valence offsets at insulators, HSE06 was 0.73 eV off on average (36% of their size), mostly too low. That missed our marks, but beat predicting no change between like cases. HSE06's isotropic hyperfine couplings were a median of 22% from 9 measured ones. That missed our marks, but beat predicting no change between like cases."], "members": [{"member": "in charge +2, 1.0 Å into the amorphous Al₂O₃ from interface 2, amorphous Al₂O₃ over amorphous SiO₂; in charge +1, 1.0 Å into the amorphous Al₂O₃ from interface 2, amorphous Al₂O₃ over amorphous SiO₂ (started beside O234)", "note": "In HSE06 these two charges are never the lowest together. In HSE06's charge +2 two separate pairs of anions have bonded to each other (O72–O172 and O227–O234). A neutral interstitial makes one such peroxide, and the second takes the two holes. A level that makes it may be the stack's own, and the search reaches it beside only some defects. In HSE06's charge +2, +1, 0, −1 and −2 the added atom has displaced one of the stack's own, which leaves O234 as the interstitial. In a cell of twice the area, charge +1 relaxed to other bonds, which is part of its change there. In a cell of twice the area, charge −1 didn't stay at the defect or gave no result, so it may be bound only by the small cell. In HSE06 the far atoms' potential fits the model of charge +2 poorly, so its correction is less sure.", "HSE06": 0.52, "HISS": 1.22}, {"member": "in charge +2, 5.6 Å into the amorphous Al₂O₃ from interface 1, amorphous Al₂O₃ under amorphous SiO₂; in charge +1, 5.7 Å into the amorphous Al₂O₃ from interface 2, amorphous Al₂O₃ over amorphous SiO₂ (started beside O92)", "note": "In HSE06's charge +1 and 0 the stack has rebonded well beyond the defect, and an atom over 5 Å away has moved by over 1 Å. Its energy and levels include that rearrangement. In HSE06's charge −1 and −2 the added atom has displaced one of the stack's own, which leaves O223 as the interstitial. A cell of twice the area moves HSE06's energy of charge −2 by +0.21 eV, so the values aren't converged to better than that. In HSE06's charge +2, +1 and 0 the atoms that have moved or rebonded reach nearly or right across the cell, so that form may need its own periodic images. In HSE06 the far atoms' potential fits the model of charge +2 poorly, so its correction is less sure.", "HSE06": 0.3, "HISS": 0.78, "TASK": -0.26}]}, {"quantity": "the formation energy of charge +2, in eV, with atoms exchanged with their elements and the Fermi level at the valence edge of amorphous Al₂O₃"}]}